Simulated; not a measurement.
{"formula": "SrMgSbF", "space_group": "P4/nmm", "property": "Mössbauer parameters", "of": {"nucleus": "121Sb"}, "method": {"name": "r²SCAN", "program": "dft", "known_error": "In our tests its isomer shifts missed 16 measured ones by 0.5 mm/s on average, and its quadrupole couplings missed 83 measured ones of various elements, three of them Sb's, by 10% in the median."}, "notes": ["The parameters are for atoms at rest. Velocities are for the γ ray of 37.13 keV. The coupling is eQVzz, for the ground level's tabulated quadrupole moment Q of −543 mb (Stone, IAEA, INDC(NDS)-0833, 2021).", "The isomer shift is against InSb, from the density at the nucleus by a straight line that is fitted to the measured shifts of 16 sites. In our tests that line put InSb itself at +0.47 mm/s, and not at zero. How well it ranks similar crystals hasn't been tested.", "Spin–orbit coupling is left out, which can move the gradients at and beside Sb. In our tests it moved some heavy elements' by next to nothing, and Bi's in Bi₂Se₃ by over half.", "The remaining notes are on the crystal's structure and ground state.", "The gap in r²SCAN is typically 20 to 30% too narrow, by our tests.", "With spin–orbit coupling a gap in r²SCAN is usually too narrow, so it needn't be nearer the real one than the gap without."], "structure": {"origin_choice": 2, "cell": {"a": 4.467, "c": 9.442}, "sites": [["Sr", "2c", 0.25, 0.25, 0.3725], ["Mg", "2a", 0.75, 0.25, 0], ["Sb", "2c", 0.25, 0.25, 0.8121], ["F", "2b", 0.75, 0.25, 0.5]], "relaxed_in": "r²SCAN", "starting_structure": "a calculated one from the Alexandria database"}, "values": {"sites": {"Sb": {"isomer_shift_mm_per_s": 1.24, "quadrupole_coupling_mm_per_s": -0.79, "Vzz_1e21_V_per_m2": 1.81, "asymmetry": 0, "Vzz_axis": "along c"}}}, "ground_state": {"method": "r²SCAN", "program": "dft", "energy_above_hull_meV_per_atom": 24, "magnetic_order": "none"}, "notes_on_the_results": {"notes": ["By Löwdin's projections, Sb's valence shell holds 1.65 s and 4.61 p electrons, of which the p orbital along the axis of Vzz holds 1.54 electrons, and the two across it 1.54 each on average. These counts move charge from anions to cations, so they compare only between sites with like neighbours, and to about 0.03 electron. In our tests an imbalance of under 0.2 electron followed the gradient poorly. In a few test crystals an s electron was worth about −19 mm/s of shift, and a p electron +1."]}, "run_times": {"this_property": ["r²SCAN single point with electric field gradients (8 atoms, 196 k-points): 4 s on 4 vCPUs (AMD EPYC).", "r²SCAN single point (8 atoms, 196 k-points): 5 s on 4 vCPUs (AMD EPYC).", "Together these used 36 vCPU-seconds."]}}